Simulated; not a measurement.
{"formula": "Sr4SnSe5", "space_group": "I4", "property": "Seebeck coefficient against doping and temperature", "of": {"carriers": "electrons"}, "method": {"name": "Boltzmann equation at a constant relaxation time, on r²SCAN's bands with spin–orbit coupling and without rVV10", "program": "The DFT code and BoltzTraP2 26.3.1", "known_error": "In our only tests with gaps over 1 eV in r²SCAN, on three oxides and TiCoSb, whose gaps reach 2.2 eV, it fell short of all 14 measured coefficients, typically by a third."}, "notes": ["BoltzTraP2 interpolated the bands from 669 k-points that symmetry leaves distinct, and misses further points near the edges by about 1 meV.", "Each mass is that of one parabolic band with as many electrons and the same conductivity or Seebeck coefficient.", "While one sign of carrier conducts, the coefficient depends on how the relaxation time changes with energy, and not on its length. The second set of values has scattering in proportion to the density of states, which in doped crystals missed measurements by more, nearly always falling short, and sometimes had the wrong sign.", "The highest power factor is sought among the dopings of 10¹⁷ to 10²¹ per cm³ that give the coefficient the carriers' own sign, and leave the Fermi level within 0.5 eV of the gap.", "Doping only moves the Fermi level in the static crystal's bands, which is crude at 10²¹ per cm³. Phonon drag and polarons are left out, and whether the crystal can be so doped or so heated isn't calculated.", "The remaining notes are on the crystal's structure and ground state.", "The gap in r²SCAN+rVV10 is typically 20 to 30% too narrow, by our tests."], "caution": "Some of these results are doubtful; see the notes after them.", "values": {"net_doping_per_cm3": [1e+18, 1e+19, 1e+20, 1e+21], "seebeck_coefficient_microvolt_per_K": {"300 K": [-637, -438, -237, -42], "600 K": [-678, -480, -280, -78], "900 K": [-703, -505, -306, -103]}, "seebeck_coefficient_with_scattering_by_density_of_states_microvolt_per_K": {"300 K": [-639, -442, -249, -44], "600 K": [-687, -489, -289, -77], "900 K": [-707, -508, -308, -98]}, "seebeck_coefficient_by_axis_microvolt_per_K": {"a": {"300 K": [-649, -451, -258, -76], "600 K": [-720, -522, -323, -118], "900 K": [-750, -551, -352, -144]}, "c": {"300 K": [-635, -437, -235, -36], "600 K": [-673, -474, -274, -70], "900 K": [-696, -497, -298, -93]}}, "conductivity_over_relaxation_time_1e18_per_ohm_m_s": {"300 K": [0.086, 0.86, 8.5, 78], "600 K": [0.082, 0.82, 8.1, 75], "900 K": [0.077, 0.77, 7.7, 71]}, "conductivity_over_relaxation_time_by_axis_1e18_per_ohm_m_s": {"a": {"300 K": [0.011, 0.11, 1.1, 17], "600 K": [0.014, 0.14, 1.4, 19], "900 K": [0.016, 0.16, 1.7, 20]}, "c": {"300 K": [0.23, 2.3, 23, 200], "600 K": [0.22, 2.2, 21, 190], "900 K": [0.2, 2.0, 20, 170]}}, "fermi_level_above_the_conduction_band_bottom_eV": {"300 K": [-0.13, -0.07, 0.0, 0.14], "600 K": [-0.3, -0.18, -0.06, 0.14], "900 K": [-0.49, -0.31, -0.12, 0.13]}, "conductivity_mass_in_electron_masses": {"300 K": [0.33, 0.33, 0.33, 0.36], "600 K": [0.35, 0.35, 0.35, 0.38], "900 K": [0.36, 0.36, 0.37, 0.4]}, "seebeck_mass_in_electron_masses": {"300 K": [3.0, 3.0, 2.8, 1.4], "600 K": [2.1, 2.1, 2.0, 1.4], "900 K": [1.7, 1.7, 1.6, 1.2]}, "highest_power_factor_over_relaxation_time_1e10_W_per_m_K2_s": {"300 K": 52, "600 K": 80, "900 K": 100}, "doping_at_that_power_factor_per_cm3": {"300 K": 2e+20, "600 K": 3e+20, "900 K": 4e+20}, "seebeck_coefficient_at_that_power_factor_microvolt_per_K": {"300 K": -182, "600 K": -182, "900 K": -184}, "gap_of_these_bands_eV": 2.17}, "structure": {"cell": {"a": 9.817, "c": 6.231}, "sites": [["Sr", "8c", 0.1011, 0.2995, 0], ["Sn", "2a", 0, 0, 0.4824], ["Se", "2a", 0, 0, 0.0397], ["Se", "8c", 0.0993, 0.2984, 0.4988]], "relaxed_in": "r²SCAN+rVV10", "starting_structure": "a calculated one from the Alexandria database"}, "ground_state": {"method": "r²SCAN+rVV10", "program": "dft", "energy_above_hull_meV_per_atom": 20, "magnetic_order": "none"}, "notes_on_the_results": {"notes": ["The bands have a gap of 2.17 eV, against a gap of 2.18 eV without spin–orbit coupling.", "Within 0.3 eV of their bottom, the conduction bands have minima at the zone-boundary point k = (1, 0, 0) (one valley), at the zone-boundary point k = (0.5, 0.5, 0) (2 valleys, 0.01 eV higher) and at the zone-boundary point k = (0.5, 0, 0.5) (one valley, 0.02 eV higher). Here k is in the reciprocal axes of the conventional cell. Valleys with a barrier of under 15 meV between them count as one.", "The values without an axis are for grains of all orientations side by side. It can conduct under 5% as well in the plane of a and b as it does at best, so the coefficient there is of little use."]}, "run_times": {"this_property": ["r²SCAN single point, 2 runs (10 atoms): 12 s (32 k-points) and 24 s (160 k-points) on 4 vCPUs (AMD EPYC).", "r²SCAN single point with band energies, 2 runs (10 atoms, 32 k-points): 36 s (bands at 46 k-points) and 39 s (bands at 59 k-points) on 4 vCPUs (AMD EPYC).", "r²SCAN+SOC single point with band energies, 4 runs (10 atoms, 32 k-points): from 38 s (bands at 28 k-points) to 5.1 min (bands at 261 k-points) on 16 vCPUs, summing to 8.8 min.", "BoltzTraP2, band interpolation and Boltzmann transport (10 atoms, 18 bands, 669 irreducible k-points): 24 s on 4 vCPUs (AMD EPYC).", "BoltzTraP2, band interpolation and search for valleys (10 atoms, 18 bands, 669 irreducible k-points): 17 s on 4 vCPUs (AMD EPYC).", "Together these used 2.5 vCPU-hours."]}}